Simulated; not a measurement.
{"formula": "BaAu2Zn", "space_group": "Pnma", "property": "optical response and colour of a metal", "method": {"name": "r²SCAN", "program": "dft", "known_error": "In our tests on 21 metals, its reflectance near 633 nm missed the measured one by 4 percentage points in the median, but by 19 to 28 in copper, TiN and AuAl₂, and in an earlier test by 38 in VN."}, "notes": ["The spectrum is that of independent particles, without local fields or spin–orbit coupling. The free electrons' damping isn't calculated, but taken as 0.1 eV. The transitions between bands are smeared by 0.1 eV, and their lifetimes, which would smooth peaks and dips, are left out.", "A reflectance is a flat surface's at normal incidence, and the colour is that of its mirror reflection in daylight. They and ε are means over polarisations. The film is free-standing and has that mean ε, and the sunlight is AM1.5G. The sphere is far smaller than the wavelength, and a value for a range is a mean over photon energy. The dip is the lowest clear local minimum from 390 to 750 nm, and its place is only rough.", "r²SCAN puts the filled d bands of Au too high, so any transitions from them begin too low, in a true metal by some tenths of an eV.", "The lowest plasmon is taken as the first energy at which ε₁ rises through zero with an ε₂ under 2, or under 5 if that zero is sharp. The strongest peak of energy loss can lie far higher. Over 8 eV ε₁ often grazes zero, so the plasmon can be many eV wide, and another zero could have counted. Its energy hasn't been tested against measurement."], "structure": {"cell": {"a": 8.159, "b": 7.271, "c": 6.405}, "sites": [["Ba", "4c", 0.027, 0.25, 0.1412], ["Au", "8d", 0.1687, 0.0576, 0.5801], ["Zn", "4c", 0.361, 0.25, 0.8522]], "relaxed_in": "r²SCAN", "starting_structure": "a calculated one from the Alexandria database"}, "values": {"unscreened_plasma_energy_of_free_electrons_eV": 3.61, "least_unscreened_plasma_energy_over_polarisations_eV": 3.1, "polarisation_of_plasmon_and_onset": "along b", "lowest_plasmon_eV": 8.12, "interband_onset_eV": null, "reflectance_percent": {"450 nm": 54, "550 nm": 53, "633 nm": 57, "650 nm": 57}, "permittivity_at_633_nm": {"ε1": -3.5, "ε2": 16}, "dip_in_reflectance": {"wavelength_nm": 500, "reflectance_percent": 50}, "interband_ε2": {"0.5 eV": 58, "0.75 eV": 37, "1 eV": 30, "1.25 eV": 22, "1.5 eV": 19, "2 eV": 15, "3 eV": 8.3, "5 eV": 5.5}, "plasmonic_quality_−ε1/ε2_at_633_nm": 0.23, "colour_CIELAB": {"L*": 78, "a*": 4, "b*": 0, "C*": 4}, "sunlight_absorbed_by_an_opaque_piece_percent": 41, "daylight_through_a_10_nm_film_percent": 32, "width_of_hyperbolic_range_eV": 0.0, "absorption_of_a_small_sphere_in_water_um2_per_um3": {"400 to 700 nm": 22, "700 to 1350 nm": 6.2}, "mean_interband_ε2_from_800_to_2500_nm": 31}, "ground_state": {"method": "r²SCAN", "program": "dft", "energy_above_hull_meV_per_atom": 67, "magnetic_order": "none"}, "notes_on_the_results": {"notes": ["The free electrons' plasma energy is 3.61 eV (3.1 along a, 4.4 along b and 3.1 along c). The plasmon is given for light polarised along b, where the crystal conducts best. That polarisation's ε₁ first rises through zero at 3.68 eV, but with an ε₂ of 6.0 that is too damped to count as a plasmon. The lowest zero that is sharp, or has little loss, is the plasmon at 8.12 eV.", "For light polarised along b, the ε₂ of the transitions between bands is already over 1 at 0.3 eV, the lowest energy that is looked at, so no onset is given. A clear window, in which it stays under 1 just above the plasmon, is looked for only where the plasmon lies under 5 eV.", "At 633 nm, by axis, ε is 0.35 + 20i along a, −10 + 12i along b and −0.46 + 15i along c. Depending on the polarisation, it reflects 53% along a, 68% along b and 50% along c, a contrast of 18 points.", "The absorption of a small sphere of it in water has no strong, clear peak between 0.5 and 5 eV, but rises to 78 μm² per μm³ by 5 eV. The sphere's plasmon needs ε₁ near −3.5 and a small ε₂.", "From 1.25 eV to 1.98 eV, ε₁ is negative for one polarisation and positive for another, and that is the widest of several such stretches. But to count as hyperbolic it has to be larger in size than ε₂ in both, and no such range is 0.05 eV wide. Within that stretch it comes nearest at 1.53 eV, where ε is 2.1 + 21i along a, −15 + 20i along b and −2.0 + 16i along c."]}, "run_times": {"this_property": ["r²SCAN single point with independent-particle optics (16 atoms, 160 k-points, 80-point k-mesh for the optics, 248 bands, k·p interpolation between the k-points): 2.1 min on 4 vCPUs (AMD EPYC)."]}}